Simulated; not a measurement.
{"formula": "Ba5SrCa5", "space_group": "P-6m2", "property": "magnetic moments under pressure", "method": {"name": "r²SCAN, from cells of slightly less and more volume with the shape and atoms relaxed, at 0 K", "program": "dft", "known_error": "In our tests of r²SCAN on three strongly magnetic metals, the net moment's fall with pressure was within 12% of the measured one in two of them, but three times too small in YFe₂, and in 29 crystals whose d ln m/d ln V was 1 or more, another meta-GGA found no magnetic order in half, and typically differed by a factor of two in the rest."}, "caution": "Some of these results are doubtful; see the notes after them.", "structure": {"cell": {"a": 7.388, "c": 13.482}, "sites": [["Ba", "1a", 0, 0, 0], ["Ba", "2h", "1/3", "2/3", 0.3215], ["Ba", "2i", "2/3", "1/3", 0.1915], ["Sr", "1c", "1/3", "2/3", 0], ["Ca", "2g", 0, 0, 0.271], ["Ca", "3k", 0.8313, 0.1687, 0.5]], "relaxed_in": "r²SCAN", "starting_structure": "a calculated one from the Alexandria database"}, "values": {"log_moment_slope_with_log_volume": -0.04, "hydrostatic_bulk_modulus_GPa": 10.9}, "ground_state": {"method": "r²SCAN", "program": "dft", "energy_above_hull_meV_per_atom": 75, "magnetic_order": "antiferromagnetic"}, "notes_on_the_results": {"notes": ["With 2% less and more volume (steps of 0.02 in ln V), and the shape and atoms relaxed, in the same magnetic order, the pressure changes by +0.23 and −0.21 GPa, which is a bulk modulus of 10.9 GPa. Each 1% of volume changes a by 0.34% and c by 0.31%.", "The integral of the spin density's size, which is 0.57 μB per atom, changes by +0.04% when squeezed and by −0.10% when stretched, so d ln m/d ln V is −0.04.", "Its elastic constants didn't settle whether the structure is mechanically stable, and these results are for it with its symmetry kept.", "The remaining notes are on the crystal's structure and ground state.", "DFT often gives a metal weak moments that the real one lacks, so this one's may not be real."]}, "run_times": {"this_property": ["r²SCAN relaxation in a fixed cell, 5 runs (22 atoms, 98 k-points, spin-polarised): from 85 s (1 step) to 4.2 min (3 steps) on 16 vCPUs (Intel Xeon), summing to 15 min."]}}